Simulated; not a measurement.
{"formula": "Ca2Pd5Ga4", "space_group": "Fmmm", "property": "relaxed structure and formation energy", "method": {"name": "r²SCAN", "program": "dft", "known_error": "On alloys and other crystals with few anions or none in our tests, it missed measured formation enthalpies by 0.05 eV per atom and volumes by 1.5% on average. Its competing phases and elements may have used any of our builds. Put on one zero, their energies agreed within 0.13 meV per atom in nine of ten, but about one magnetic run in fifty ended in another state."}, "notes": ["A learned potential took the relaxation's first steps, and DFT finished it. No distortion of lower symmetry was looked for, except any that an order of spins or orbitals brings, so the crystal may be unstable against one.", "The hull is built from a list of measured and predicted phases of these elements, in the same method. Most of those were relaxed by a learned potential and then loosely by DFT, which in a few left the potential's cell as it was.", "In our tests the cohesive energies of 22 transition metals missed by 0.4 eV per atom on average, and a compound carries its elements' errors in proportion.", "The states at the Fermi level are averaged over about 0.1 eV.", "A label such as Pd1 counts that element's sites, in the structure's order.", "The formation energy is relative to fcc Ca, fcc Pd (ferromagnetic in r²SCAN, unlike the real metal; the moments lower that metal by about 10 meV per Pd atom) and α-Ga.", "Our list of phases has no other structure of this formula, so none was compared."], "structure": {"cell": {"a": 5.67, "b": 9.582, "c": 15.234}, "sites": [["Ca", "8i", 0, 0, 0.3725], ["Pd", "4a", 0, 0, 0], ["Pd", "8e", 0.25, 0.25, 0], ["Pd", "8f", 0.25, 0.25, 0.25], ["Ga", "16m", 0, 0.1587, 0.1292]], "relaxed_in": "r²SCAN", "before_relaxation": {"source": "a calculated one from the Alexandria database", "space_group": "Fmmm", "cell": {"a": 5.719, "b": 9.671, "c": 15.36}, "sites": [["Ca", "8i", 0, 0, 0.373], ["Pd", "4a", 0, 0, 0], ["Pd", "8e", 0.25, 0.25, 0], ["Pd", "8f", 0.25, 0.25, 0.25], ["Ga", "16m", 0, 0.1556, 0.1302]]}}, "values": {"formation_energy_eV_per_atom": -0.752, "energy_above_hull_meV_per_atom": 46, "cohesive_energy_eV_per_atom": 4.03, "band_gap_eV": 0.0, "states_at_fermi_level_per_eV_per_atom": 0.39, "unenhanced_sommerfeld_coefficient_mJ_per_K2_per_mol_of_atoms": 0.92, "density_g_per_cm3": 7.15, "volume_Å3_per_atom": 18.81, "magnetic_order": "none", "dimensions_of_bonding": 3, "is_polar": false, "nearest_neighbours_Å": {"Pd–Ga": 2.48, "Ca–Ga": 3.22}, "neighbours": {"Ca": "6 Ga (4 at 3.22 and 2 at 3.27 Å), 10 Pd (4 at 3.35, 4 at 3.39 and 2 at 3.44 Å) and 1 Ca at 3.89 Å", "Pd1": "4 Ga at 2.49 Å, 4 Pd at 2.78 Å and 4 Ca at 3.44 Å [icosahedron]", "Pd2": "4 Ga at 2.58 Å, 4 Pd (2 at 2.78 and 2 at 2.83 Å) and 4 Ca at 3.39 Å", "Pd3": "4 Ga at 2.48 Å, 2 Pd at 2.83 Å and 4 Ca at 3.35 Å", "Ga": "5 Pd (2 at 2.48, 1 at 2.49 and 2 at 2.58 Å), 1 Ga at 3.04 Å and 3 Ca (2 at 3.22 and 1 at 3.27 Å)"}, "lowest_mixture_of_other_formulas": [{"formula": "CaPd3Ga2", "space_group": "Imma", "share_of_atoms": 0.909, "formation_energy_eV_per_atom": -0.818, "structure_is_from": "our own calculations"}, {"formula": "CaGa2", "space_group": "P6_3/mmc", "share_of_atoms": 0.091, "formation_energy_eV_per_atom": -0.601, "structure_is_from": "the Materials Project"}], "energy_above_that_mixture_meV_per_atom": 46}, "notes_on_the_results": {"notes": ["The relaxed crystal is itself among the listed phases, one from Alexandria.", "No lower state came from starting with parallel spins."]}, "run_times": {"relaxation_and_ground_state": ["The learned potential PET-MAD, first guess at the structure, which DFT may not use (11 atoms): 23 s on 4 vCPUs (Intel Xeon).", "r²SCAN single point, 5 runs (11 atoms): from 18 s (48 k-points, spin-polarised) to 35 s (189 k-points, spin-polarised, light settings) on 4 vCPUs, summing to 1.9 min.", "r²SCAN relaxation (11 atoms, 192 k-points, 6 steps): 12 s on 16 vCPUs (AMD EPYC).", "r²SCAN single point with band energies (11 atoms, 245 k-points, bands at 198 k-points): 14 s on 16 vCPUs (AMD EPYC).", "Together these used 16 vCPU-minutes."]}}